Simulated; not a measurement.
{"formula": "Y4PdGa", "space_group": "C2/c", "property": "Bader charges", "method": {"name": "r²SCAN, with Bader's analysis of the density", "program": "our DFT code", "known_error": "In our tests on over 100 crystals, our DFT code's and VASP's mean charges of an element differed by 0.01 e in the median, and by about 0.3 e at most, in perchlorates, where our DFT code's match a calculation with all the electrons."}, "notes": ["Sites are numbered by element in the order of the structure's list, and are given only where an element's atoms differ by 0.05 e or more.", "A Bader charge is not an oxidation state: in a salt it's usually smaller, and in an alloy it also counts how the atoms share the space.", "Our own script averages the atoms' charges, and gives any maximum of the density on a bond between two like atoms of a non-metal or metalloid to those atoms.", "Electrons between the atoms, as in an electride, count as an atom's unless the density has a maximum there."], "caution": "The crystal's structure or ground state is in some doubt; see the notes after the results.", "values": {"mean_charges_e": {"Y": 1.18, "Pd": -2.2, "Ga": -2.52}, "charges_of_unlike_sites_e": {"Y1": 1.23, "Y2": 1.13}, "mean_basin_volumes_Å3": {"Y": 22.6, "Pd": 32.2, "Ga": 39.6}}, "structure": {"cell": {"a": 8.974, "b": 13.585, "c": 6.305, "beta": 122.51}, "sites": [["Y", "8f", 0.1256, 0.1864, 0.0958], ["Y", "8f", 0.2055, 0.4357, 0.2903], ["Pd", "4e", 0, 1.0014, 0.25], ["Ga", "4e", 0, 0.6291, 0.25]], "relaxed_in": "r²SCAN", "starting_structure": "a calculated one from the Alexandria database"}, "ground_state": {"method": "r²SCAN", "program": "our DFT code", "energy_above_hull_meV_per_atom": 95, "magnetic_order": "ferromagnetic"}, "notes_on_the_results": {"notes": ["The remaining notes are on the crystal's structure and ground state.", "DFT often gives a metal weak moments that the real one lacks, so this one's may not be real."]}, "run_times": {"this_property": ["Our DFT code, r²SCAN single point with Bader charges (12 atoms, 288 k-points, spin-polarised): 6.3 min on 16 vCPUs (AMD EPYC)."]}}